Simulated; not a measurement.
{"formula": "Tl2Ni(SeO4)2·6H2O", "space_group": "P2_1/c", "property": "orbital make-up of the electronic states", "method": {"name": "r²SCAN+U (U = 2.4 eV on Ni), with Löwdin's projections of the states", "program": "our DFT code", "known_error": "In our tests on eleven compounds of Cr to Ni, VASP's U, which acts on other orbitals than our DFT code's, gave the d states 1 to 9 points more of the valence edge, in one made the lowest empty state another band's, and moved the d states' centre up by up to 0.4 eV and the anion's p down by up to 0.6 in the five where those were compared, while another choice of orbitals often changes a share by 10 to 60% of itself."}, "notes": ["Our DFT code projects the states on free atoms' orbitals, made orthogonal by Löwdin's method, and our own script averages over energy, so counts and shares are approximate.", "A shell's centre is the mean energy of the middle 80% of its filled states, over all its element's atoms, and its marks are the means around their 10% and 90% points. Its count includes its share of the bonds, so a formally empty shell has one too.", "What a shell has below the lowest energy that is counted, as in the 2s bands of N, O and F, is left out, so its count can be short.", "Energies are from the valence-band top, and states are counted down to −12 eV, or −17 for Tl 6s. A shell may have gaps between its marks, so its centre is a mean and needn't be a level. Weight in a distant band can pull a mark far out, and the centre too.", "The U lowers the filled states of the shell that it acts on and raises the empty ones, so these figures depend on its size.", "The shares of the highest filled and the lowest empty state are means over any states that are degenerate with them. Those within 0.3 eV can differ, since a flatter band nearby can outweigh that state.", "The rest of the states lies in shells that aren't named, such as most elements' outer s, or in no orbital, as between the atoms. Most metals' empty p shells aren't projected on, so their neighbours' counts and shares take in part of that weight.", "These states are calculated without spin–orbit coupling, which would split Se 4p and Tl 6p.", "The remaining notes are on the crystal's structure and ground state.", "In our tests on oxides of divalent Mn or Ni, the gap in r²SCAN with a U was mostly too narrow, by up to 1.8 eV.", "With spin–orbit coupling a gap in r²SCAN+U is usually too narrow, so it needn't be nearer the real one than the gap without.", "r²SCAN+U can choose the wrong magnetic order, or give one to a crystal that really has none."], "caution": "The crystal's structure or ground state is in some doubt; see the notes after the results.", "structure": {"cell": {"a": 6.3, "b": 12.506, "c": 9.263, "beta": 105.4}, "sites": [["Tl", "4e", 0.3485, 0.1554, 0.6386], ["Ni", "2a", 0, 0, 0], ["H", "4e", 0.0056, 0.1839, 0.8606], ["H", "4e", 0.0662, 0.5947, 0.7626], ["H", "4e", 0.0951, 0.1226, 0.2442], ["H", "4e", 0.3156, 0.0856, 0.2079], ["H", "4e", 0.3246, 0.6393, 0.5255], ["H", "4e", 0.3365, 0.5538, 0.4053], ["Se", "4e", 0.2649, 0.6337, 0.0899], ["O", "4e", 0.0314, 0.678, 0.1179], ["O", "4e", 0.0327, 0.1093, 0.8375], ["O", "4e", 0.1627, 0.1077, 0.1625], ["O", "4e", 0.2199, 0.5617, 0.9365], ["O", "4e", 0.296, 0.5635, 0.4996], ["O", "4e", 0.3962, 0.5577, 0.2317], ["O", "4e", 0.425, 0.7362, 0.0791]], "relaxed_in": "r²SCAN+U (U = 2.4 eV on Ni)", "starting_structure": "a calculated one from the Materials Project"}, "values": {"filled_shells": {"Tl 6s": {"electrons_per_atom": 2.0, "centre_eV": -2.33, "lower_mark_eV": -4.1, "upper_mark_eV": -0.2}, "Tl 6p": {"electrons_per_atom": 0.4, "centre_eV": -2.45, "lower_mark_eV": -6.0, "upper_mark_eV": -1.1}, "Ni 3d": {"electrons_per_atom": 8.2, "centre_eV": -1.82, "lower_mark_eV": -4.8, "upper_mark_eV": -0.5}, "H 1s": {"electrons_per_atom": 0.4, "centre_eV": -7.03, "lower_mark_eV": -8.0, "upper_mark_eV": -4.1}, "Se 4p": {"electrons_per_atom": 1.4, "centre_eV": -5.39, "lower_mark_eV": -6.5, "upper_mark_eV": -4.1}, "O 2p": {"electrons_per_atom": 4.9, "centre_eV": -3.1, "lower_mark_eV": -7.1, "upper_mark_eV": -0.8}}, "shares_within_0.3_eV_of_the_valence_band_top_percent": {"O 2p": 62, "Tl 6s": 21, "Ni 3d": 14, "the rest": 2}, "shares_within_0.3_eV_of_the_conduction_band_bottom_percent": {"Tl 6p": 44, "O 2p": 20, "Ni 3d": 10, "H 1s": 4, "Tl 6s": 1, "the rest": 22}, "shares_of_the_highest_filled_state_percent": {"O 2p": 61, "Tl 6s": 28, "Ni 3d": 9, "the rest": 2}, "shares_of_the_lowest_empty_state_percent": {"Tl 6p": 56, "O 2p": 15, "Ni 3d": 6, "H 1s": 4, "the rest": 19}, "other_spins_edge_below_the_valence_band_top_eV": 0.11, "other_spins_edge_above_the_conduction_band_bottom_eV": 0.04, "top_and_bottom_have_opposite_spins": true}, "ground_state": {"method": "r²SCAN+U", "program": "our DFT code", "energy_above_hull_meV_per_atom": 0, "magnetic_order": "ferromagnetic", "kind_of_order_is_decided_in_this_method": false}, "notes_on_the_results": {"notes": ["The remaining notes are on the crystal's structure and ground state.", "The magnetic order is undecided, since the lowest states are too close to rank with confidence.", "The gap depends on the order: in r²SCAN+U and on the same k-points, another state, with opposed spins and no net moment, has a gap that is 0.05 eV wider.", "The ground state's band edges weren't searched for again with spin–orbit coupling, so its gap with that may be too wide."]}, "run_times": {"this_property": ["Our DFT code, r²SCAN+U single point with density of states (62 atoms, 36 k-points, 315-point k-mesh for the density of states, spin-polarised): 4.9 min on 16 vCPUs (AMD EPYC)."]}}